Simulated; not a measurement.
{"formula": "NiTa4S8", "space_group": "P-3m1", "property": "magnetic ground state among collinear orders", "method": {"name": "r²SCAN+rVV10", "program": "dft", "known_error": "On metals of V to Ni other than oxides and halides in our tests, it told rightly whether a magnet has a net moment or is an antiferromagnet in 82 of 96, made strong magnets' net moments 14% too large on average, and gave moments to 13 of 22 that have no magnetic order. Its competing phases and elements may have used any of our builds. Put on one zero, their energies agreed within 0.13 meV per atom in nine of ten, but about one magnetic run in fifty ended in another state."}, "notes": ["The moments are spins alone, and a site's is that within a sphere whose radius is about 0.4 of its atom's shortest bond.", "A label such as Ta2 counts that element's sites, in the structure's order.", "The values with spin–orbit coupling rest on a further run, with no atom moved and the spins started along c. All the others leave it out.", "Plain r²SCAN's moments in the antiferromagnetic metals that we tested were about right where the measured ones are large, but 1 to 2 μB too high where those are about 2 μB or less. Plain r²SCAN also gives moments, small or large, to many metals that have no magnetic order.", "Without a U, r²SCAN+rVV10 can turn an insulating sulfide or selenide with moments into a metal, as r²SCAN did GaV₄S₈ in our tests, though most such metals had no gap in HSE06 either."], "caution": "Some of these results are doubtful; see the notes after them.", "values": {"magnetic_order": "antiferromagnetic", "kind_of_order_is_decided_in_this_method": true, "net_moment_μB_per_formula_unit": 0.0, "site_moments_μB": {"Ni": [0.88, -0.88], "Ta2": [0.32, -0.32, 0.09, -0.09], "S1": [0.09, -0.09, 0.02, -0.02]}, "with_spin_orbit": {"sizes_of_spin_moments_μB": {"Ni": 0.89, "Ta": {"from": 0.01, "to": 0.3}}}, "without_it_on_the_same_k_points": {"sizes_of_spin_moments_μB": {"Ni": 0.89, "Ta": {"from": 0.01, "to": 0.31}}}, "list_of_orders": [{"order": "the ground state's order (spins opposed in 1/3 of the Ni–Ni pairs at 3.33 Å, 2/3 at 5.77 Å and all of the Ni–Ta2 pairs at 9.05 Å)", "energy_meV_per_magnetic_atom": -23}, {"order": "parallel spins", "energy_meV_per_magnetic_atom": 0}, {"order": "spins opposed in none of the Ni–Ni pairs at 3.33 Å, none at 5.77 Å and half of the Ni–Ta2 pairs at 9.05 Å (0.3 μB on Ta)", "energy_meV_per_magnetic_atom": 0.2}]}, "structure": {"cell": {"a": 3.33, "c": 24.21}, "sites": [["Ni", "1a", 0, 0, 0], ["Ta", "2c", 0, 0, 0.123], ["Ta", "2c", 0, 0, 0.374], ["S", "2d", "1/3", "2/3", 0.0576], ["S", "2d", "1/3", "2/3", 0.1865], ["S", "2d", "1/3", "2/3", 0.5618], ["S", "2d", "1/3", "2/3", 0.6903]], "relaxed_in": "r²SCAN+rVV10", "starting_structure": "a calculated one from the Alexandria database"}, "ground_state": {"method": "r²SCAN+rVV10", "program": "dft", "energy_above_hull_meV_per_atom": 65}, "notes_on_the_results": {"notes": ["By their coarse meshes of k-points, the list's energies can be several meV off.", "The crystal lies 65 meV per atom above another structure of this formula, one built by analogy with a form of NiNb₄S₈, in space group P6_3/mmc.", "Spins are opposed in 1/3 of the Ni–Ni pairs at 3.33 Å. The spins form (100) layers 2.9 Å apart, two up and two down.", "This is the lowest state found from 16 collinear starts. The list's distances and energies, per Ni, are from rougher runs with fewer k-points, on the structure relaxed from parallel spins. With the two compared states relaxed and with the full k-points, this state lies 41 meV per Ni below parallel spins. The list leaves out further states, from +27 up.", "In its magnetic order, a distortion shifts atoms by up to 0.06 Å, which is averaged out in the structure that is given. Before that averaging, Ni has 6 S at 2.33 to 2.41 Å."]}}